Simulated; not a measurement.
{"series": "Defects on C's site in diamond, at a charge of −2, as scatterers of heat", "what_changes": "the guest", "about": "These values are gathered from the members' own records, and the series may have further members that aren't given here. A pair of members is compared in the methods that have both. The methods disagree on it if two put it in opposite orders, each by more than any stated margin, and it's otherwise too close to tell if one is within that margin. Signs are counted likewise. A percentage is null where the mean size is within the margin. Agreement between methods doesn't show that they're right.", "quantities": [{"quantity": "the thermal resistivity that 1e20 defects per cm³ add at 300 K, in m K/kW", "methods_and_checks": ["Each value is from VASP's force constants in that method, our T-matrix for one defect, and phono3py's Boltzmann equation, with our own sum over the three lowest branches. HSE06 and PBEsol take part of their force constants from r²SCAN, so the three aren't independent. Scattering by free carriers is left out, and for dopants that give them the measured added resistivity is typically four times r²SCAN's. For other impurities r²SCAN's is typically off by a factor of 1.6, either way. Both missed our pass mark of 1.5. Defects nearly always lower the conductivity, so the tally of signs says little here."], "members": [{"member": "Be", "r²SCAN": 0.347, "HSE06": 0.313, "PBEsol": 0.353}, {"member": "O", "r²SCAN": 1.21, "HSE06": 1.1, "PBEsol": 1.2}, {"member": "Mg", "r²SCAN": 1.24, "HSE06": 1.1, "PBEsol": 1.21}, {"member": "Ca", "r²SCAN": 1.81, "HSE06": 1.65, "PBEsol": 1.77}, {"member": "Co", "r²SCAN": 1.42, "HSE06": 1.3, "PBEsol": 1.4}, {"member": "Zn", "r²SCAN": 1.45, "HSE06": 1.32, "PBEsol": 1.43}, {"member": "Cd", "r²SCAN": 1.8, "HSE06": 1.64, "PBEsol": 1.77}, {"member": "Ba", "r²SCAN": 2.26, "HSE06": 2.01, "PBEsol": 2.19}], "agreement": {"all methods": {"on_each_member's_sign": {"agree": 8, "disagree": 0}, "on_each_pair's_order": {"agree": 26, "disagree": 0, "too_close_to_tell": 2}}, "HSE06 against r²SCAN": {"on_each_member's_sign": {"agree": 8, "disagree": 0}, "on_each_pair's_order": {"agree": 27, "disagree": 0, "too_close_to_tell": 1}, "mean_difference": -0.138, "mean_absolute_difference_as_percent_of_the_mean_size": 9.6, "mean_absolute_difference_in_changes_between_members_as_percent_of_their_mean_size": 10.5}, "PBEsol against r²SCAN": {"on_each_member's_sign": {"agree": 8, "disagree": 0}, "on_each_pair's_order": {"agree": 27, "disagree": 0, "too_close_to_tell": 1}, "mean_difference": -0.0267, "mean_absolute_difference_as_percent_of_the_mean_size": 2.0, "mean_absolute_difference_in_changes_between_members_as_percent_of_their_mean_size": 4.0}}}, {"quantity": "the fall in the conductivity, as a mean over directions, at 300 K with 1e20 defects per cm³, in per cent", "methods_and_checks": ["Each value is from VASP's force constants in that method, our T-matrix for one defect, and phono3py's Boltzmann equation, with our own sum over the three lowest branches. HSE06 and PBEsol take part of their force constants from r²SCAN, so the three aren't independent. Scattering by free carriers is left out, and for dopants that give them the measured added resistivity is typically four times r²SCAN's. For other impurities r²SCAN's is typically off by a factor of 1.6, either way. Both missed our pass mark of 1.5. Defects nearly always lower the conductivity, so the tally of signs says little here."], "members": [{"member": "Be", "r²SCAN": 43.9, "HSE06": 44.0, "PBEsol": 44.0}, {"member": "O", "r²SCAN": 73.2, "HSE06": 73.4, "PBEsol": 72.8}, {"member": "Mg", "r²SCAN": 73.7, "HSE06": 73.5, "PBEsol": 72.9}, {"member": "Ca", "r²SCAN": 80.3, "HSE06": 80.6, "PBEsol": 79.7}, {"member": "Co", "r²SCAN": 76.2, "HSE06": 76.6, "PBEsol": 75.7}, {"member": "Zn", "r²SCAN": 76.5, "HSE06": 76.9, "PBEsol": 76.0}, {"member": "Cd", "r²SCAN": 80.3, "HSE06": 80.5, "PBEsol": 79.7}, {"member": "Ba", "r²SCAN": 83.5, "HSE06": 83.5, "PBEsol": 83.0}], "agreement": {"margin": 1.0, "all methods": {"on_each_member's_sign": {"agree": 8, "disagree": 0}, "on_each_pair's_order": {"agree": 25, "disagree": 0, "too_close_to_tell": 3}}, "HSE06 against r²SCAN": {"on_each_member's_sign": {"agree": 8, "disagree": 0}, "on_each_pair's_order": {"agree": 25, "disagree": 0, "too_close_to_tell": 3}, "mean_difference": 0.175, "mean_absolute_difference_as_percent_of_the_mean_size": 0.3, "mean_absolute_difference_in_changes_between_members_as_percent_of_their_mean_size": 2.0}, "PBEsol against r²SCAN": {"on_each_member's_sign": {"agree": 8, "disagree": 0}, "on_each_pair's_order": {"agree": 25, "disagree": 0, "too_close_to_tell": 3}, "mean_difference": -0.475, "mean_absolute_difference_as_percent_of_the_mean_size": 0.7, "mean_absolute_difference_in_changes_between_members_as_percent_of_their_mean_size": 2.3}}}, {"quantity": "the guest's mean stiffness against being moved alone, as a change in per cent from that of the atom that it replaces", "methods_and_checks": ["Each value is from VASP's force constants in that method, our T-matrix for one defect, and phono3py's Boltzmann equation, with our own sum over the three lowest branches. HSE06 and PBEsol take part of their force constants from r²SCAN, so the three aren't independent. Scattering by free carriers is left out, and for dopants that give them the measured added resistivity is typically four times r²SCAN's. For other impurities r²SCAN's is typically off by a factor of 1.6, either way. Both missed our pass mark of 1.5."], "members": [{"member": "Be", "r²SCAN": -32.0, "HSE06": -32.0, "PBEsol": -30.0}, {"member": "O", "r²SCAN": -33.0, "HSE06": -30.0, "PBEsol": -35.0}, {"member": "Mg", "r²SCAN": -28.0, "HSE06": -31.0, "PBEsol": -29.0}, {"member": "Ca", "r²SCAN": -37.0, "HSE06": -39.0, "PBEsol": -38.0}, {"member": "Co", "r²SCAN": -15.0, "HSE06": -17.0, "PBEsol": -16.0}, {"member": "Zn", "r²SCAN": -18.0, "HSE06": -21.0, "PBEsol": -18.0}, {"member": "Cd", "r²SCAN": -8.0, "HSE06": -11.0, "PBEsol": -8.0}, {"member": "Ba", "r²SCAN": -22.0, "HSE06": -26.0, "PBEsol": -24.0}], "agreement": {"margin": 2.0, "all methods": {"on_each_member's_sign": {"agree": 8, "disagree": 0}, "on_each_pair's_order": {"agree": 24, "disagree": 0, "too_close_to_tell": 4}}, "HSE06 against r²SCAN": {"on_each_member's_sign": {"agree": 8, "disagree": 0}, "on_each_pair's_order": {"agree": 25, "disagree": 0, "too_close_to_tell": 3}, "mean_difference": -1.75, "mean_absolute_difference_as_percent_of_the_mean_size": 10.4, "mean_absolute_difference_in_changes_between_members_as_percent_of_their_mean_size": 19.9}, "PBEsol against r²SCAN": {"on_each_member's_sign": {"agree": 8, "disagree": 0}, "on_each_pair's_order": {"agree": 25, "disagree": 0, "too_close_to_tell": 3}, "mean_difference": -0.625, "mean_absolute_difference_as_percent_of_the_mean_size": 4.7, "mean_absolute_difference_in_changes_between_members_as_percent_of_their_mean_size": 12.0}}}]}